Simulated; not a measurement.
{"formula": "CsGdMnS3", "space_group": "Cmcm", "property": "electric field gradients and quadrupole couplings", "method": {"name": "r²SCAN+rVV10", "program": "dft", "known_error": "In our tests on 74 crystals, none a known magnet or with a U, 83 quadrupole couplings lay typically 10% from the measured ones, but small ones can be far off, and in four salts with nearly degenerate d orbitals Fe's Mössbauer splittings were mostly 1.6 to 3 times too large."}, "notes": ["The gradients are for atoms at rest. Vzz is the tensor's principal value of largest size. A coupling is the size of eQVzz/h, for the isotope's tabulated quadrupole moment Q (Stone, IAEA, INDC(NDS)-0833, 2021). A site's number counts its element's sites in the structure's order.", "Spin–orbit coupling is left out, which can move the gradients at and beside Gd. In our tests it moved some heavy elements' by next to nothing, and Bi's in Bi₂Se₃ by over half.", "The gradient at Gd is less sure than the known error says: in our tests on three metals, Gd's was 0.4 to 1.6 times the measured one.", "The gradients are those of the magnetic state, whose order, uneven filling of the orbitals or slight distortion can give a site a gradient or an asymmetry that the structure's symmetry forbids. Where it makes a site's atoms differ, the largest is given. An NQR line leaves out the hyperfine field of that order, which would split it.", "The remaining notes are on the crystal's structure and ground state.", "Without a U, the gap in r²SCAN+rVV10 of a compound with moments on an open d shell can be several times too narrow.", "r²SCAN+rVV10 can choose the wrong magnetic order, or give one to a crystal that really has none."], "structure": {"cell": {"a": 4.063, "b": 15.219, "c": 10.741}, "sites": [["Cs", "4c", 0, 0.2629, 0.25], ["Gd", "4a", 0, 0, 0], ["Mn", "4c", 0, 0.5406, 0.25], ["S", "4c", 0, 0.9521, 0.25], ["S", "8f", 0, 0.3831, 0.5594]], "relaxed_in": "r²SCAN+rVV10", "starting_structure": "a calculated one from the Open Quantum Materials Database"}, "values": {"sites": {"Cs": {"Vzz_1e21_V_per_m2": 6.47, "asymmetry": 0.33, "isotope": "133Cs", "quadrupole_coupling_size_MHz": 0.536, "highest_NQR_line_MHz": 0.114}, "Gd": {"Vzz_1e21_V_per_m2": 8.09, "asymmetry": 0.53, "isotope": "155Gd", "quadrupole_coupling_size_MHz": 249, "highest_NQR_line_MHz": 130}, "Mn": {"Vzz_1e21_V_per_m2": -4.07, "asymmetry": 0.41, "Vzz_axis": "along c", "isotope": "55Mn", "quadrupole_coupling_size_MHz": 32.4, "highest_NQR_line_MHz": 9.43}, "S1": {"Vzz_1e21_V_per_m2": 2.91, "asymmetry": 0.17, "isotope": "33S", "quadrupole_coupling_size_MHz": 4.88, "highest_NQR_line_MHz": 2.45}, "S2": {"Vzz_1e21_V_per_m2": 3.03, "asymmetry": 0.02, "isotope": "33S", "quadrupole_coupling_size_MHz": 5.09, "highest_NQR_line_MHz": 2.54}}}, "ground_state": {"method": "r²SCAN+rVV10", "program": "dft", "energy_above_hull_meV_per_atom": 0, "magnetic_order": "antiferromagnetic"}, "notes_on_the_results": {"notes": ["By Löwdin's projections, Mn's d orbitals hold 5.40 electrons, and dxy + dx²−y² − (dxz + dyz)/2 − dz² is −0.03, with z along the axis of Vzz. These counts move charge from anions to cations, so they compare only between sites with like neighbours, and to about 0.03 electron. A positive imbalance makes Vzz more positive, but uneven p orbitals, which aren't counted, often outweigh it."]}, "run_times": {"this_property": ["r²SCAN+rVV10 single point with electric field gradients (24 atoms, 60 k-points, spin-polarised): 1.7 min on 16 vCPUs (AMD EPYC).", "r²SCAN+rVV10 single point (24 atoms, 60 k-points, spin-polarised): 4.5 min on 16 vCPUs (Intel Xeon).", "Together these used 99 vCPU-minutes."]}}